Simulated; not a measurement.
{"formula": "C15H12BrNO", "space_group": "P2_1", "property": "band gap under pressure", "method": {"name": "r²SCAN+rVV10, from cells of slightly less and more volume with the shape and atoms relaxed, at 0 K", "program": "dft", "known_error": "In our tests of r²SCAN on nine mostly stiff crystals without moments, the gap's dE/d ln V was on average 1.0 eV from the measured one and its dE/dP 7 meV per GPa, though a soft crystal's error per GPa can be many times that."}, "notes": ["Its molecules, chains or layers are only weakly bound to one another, so the modulus, and any slope per GPa, is rough.", "The remaining notes are on the crystal's structure and ground state.", "In a crystal of molecules, the gap in r²SCAN+rVV10 was typically 35 to 45% narrower than by G₀W₀ in our tests."], "caution": "Some of these results are doubtful; see the notes after them.", "structure": {"cell": {"a": 7.914, "b": 4.598, "c": 16.67, "beta": 96.99}, "sites": [["C", "2a", 0.0701, 0, 0.2658], ["C", "2a", 0.0663, 0.0706, 0.5892], ["C", "2a", 0.0699, 0.5406, 0.136], ["C", "2a", 0.0811, 0.2228, 0.3296], ["C", "2a", 0.076, 0.8451, 0.6468], ["C", "2a", 0.0842, 0.3328, 0.077], ["C", "2a", 0.2096, 0.8629, 0.2465], ["C", "2a", 0.2093, 0.1828, 0.5616], ["C", "2a", 0.2153, 0.6454, 0.1839], ["C", "2a", 0.2387, 0.739, 0.6758], ["C", "2a", 0.2425, 0.2222, 0.064], ["C", "2a", 0.3747, 0.5333, 0.1711], ["C", "2a", 0.3719, 0.0757, 0.5915], ["C", "2a", 0.3834, 0.8498, 0.6489], ["C", "2a", 0.3853, 0.3247, 0.1121], ["H", "2a", 0.0287, 0.7515, 0.9595], ["H", "2a", 0.0576, 0.6588, 0.4332], ["H", "2a", 0.0553, 0.1199, 0.8547], ["H", "2a", 0.0536, 0.4501, 0.7664], ["H", "2a", 0.1992, 0.3549, 0.517], ["H", "2a", 0.2536, 0.5623, 0.7189], ["H", "2a", 0.2548, 0.0586, 0.0184], ["H", "2a", 0.331, 0.9189, 0.2808], ["H", "2a", 0.3709, 0.6119, 0.4095], ["H", "2a", 0.4885, 0.6095, 0.2077], ["H", "2a", 0.5083, 0.7651, 0.6706], ["H", "2a", 0.4928, 0.8721, 0.4671], ["O", "2a", 0.2226, 0.3035, 0.3627], ["N", "2a", 0.4858, 0.6817, 0.4363], ["Br", "2a", 0.3973, 0.6711, 0.9034]], "relaxed_in": "r²SCAN+rVV10", "starting_structure": "a measured one from the Crystallography Open Database"}, "values": {"gap_slope_with_pressure_meV_per_GPa": null, "gap_slope_with_log_volume_eV": null, "least_direct_gap_slope_with_log_volume_eV": 0.85, "hydrostatic_bulk_modulus_GPa": 12.1}, "ground_state": {"method": "r²SCAN+rVV10", "program": "dft", "energy_above_hull_meV_per_atom": 232, "band_gap_eV": 2.0, "magnetic_order": "none"}, "notes_on_the_results": {"notes": ["With 2% less and more volume (steps of 0.02 in ln V), and the shape and atoms relaxed, the pressure changes by +0.26 and −0.22 GPa, which is a bulk modulus of 12.1 GPa. Each 1% of volume changes a by 0.25%, b by 0.50% and c by 0.22%, and the angles too.", "The r²SCAN+rVV10 gap changes by −28 meV when squeezed and by +18 meV when stretched. Those make no single slope, as the bottom of the conduction bands moves to another k-point when squeezed. The squeezed side alone gives a dE/d ln V of 1.40 eV and the stretched side 0.88, and neither counts as a result.", "The least direct gap changes by −17 meV when squeezed and by +17 meV when stretched, so its dE/d ln V is 0.85 eV and its dE/dP is −69.9 meV per GPa.", "A slope of under 1 eV in the volume is within the method's error, so even its sign is unsure."]}, "run_times": {"this_property": ["r²SCAN+rVV10 relaxation in a fixed cell, 9 runs (60 atoms, 70 k-points): from 18 s (1 step) to 3.2 min (10 steps) on 16 vCPUs, summing to 14 min.", "r²SCAN+rVV10 single point with band energies, 3 runs (60 atoms, 18 k-points, bands at 31 k-points): 9 to 35 s each on 16 vCPUs, summing to 54 s.", "Together these used 4.1 vCPU-hours."]}}